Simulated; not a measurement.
{"series": "On α-AlF₃(01-12) at its sixfold site, GaL₃ hands one L to one Al atom, and leaves with one of the surface's halogen atoms", "what_changes": "the ligand L", "about": "These values are gathered from the members' own records, and the series may have further members that aren't given here. A pair of members is compared in the methods that have both. The methods disagree on it if two put it in opposite orders, each by more than any stated margin, and it's otherwise too close to tell if one is within that margin. Signs are counted likewise. A percentage is null where the mean size is within the margin. Agreement between methods doesn't show that they're right.", "quantities": [{"quantity": "the largest rise on the whole way from the reactants to the products, any desorption included, in eV", "methods_and_checks": ["A model of a step in thermal atomic layer etching. Materials and reagents are varied systematically, so this pair needn't be a known or workable etch. A star marks what is bound to the surface. Each gas is the one written molecule, though some would condense or form dimers, as those of Al and Ga do strongly. Plane-wave PAW DFT on slabs in the DFT code, with no zero-point terms. A learned potential proposed the structures, r²SCAN+rVV10 converged them, and any other method is a single point on those. This sort missed our check against the temperatures at which chlorosilanes begin to exchange Cl for F on fluoride powders, which tests only an order. Over 14 cases, the path's highest point over the free reagent in r²SCAN+rVV10 put 16 of 22 like pairs (73%) in the measured order, where the mark was 75% and chance gives 50%. No other reagent or sort of surface was tested. Si(CH₃)₄, which doesn't react, lay above SiCl₄ on 5 of the 5 fluorides that have both values, where the mark was 5 of 6. No single step's measured barrier was found. RPBE has no dispersion term, so can put a state that dispersion binds, as it does a large adsorbed molecule, far too high. The methods' agreement is therefore also counted without it. A search with twice the effort and another seed led DFT to a highest saddle or a product over 0.1 eV lower in 8 of 28 repeated cases (by up to 1.19 eV), and to another sort of outcome in 3. On bare oxides alone, it found a lower one in 4 of 7. "]}, {"quantity": "the adsorption energy, in eV", "methods_and_checks": ["A model of a step in thermal atomic layer etching. Materials and reagents are varied systematically, so this pair needn't be a known or workable etch. A star marks what is bound to the surface. Each gas is the one written molecule, though some would condense or form dimers, as those of Al and Ga do strongly. Plane-wave PAW DFT on slabs in the DFT code, with no zero-point terms. A learned potential proposed the structures, r²SCAN+rVV10 converged them, and any other method is a single point on those. This sort missed our check against the temperatures at which chlorosilanes begin to exchange Cl for F on fluoride powders, which tests only an order. Over 14 cases, the path's highest point over the free reagent in r²SCAN+rVV10 put 16 of 22 like pairs (73%) in the measured order, where the mark was 75% and chance gives 50%. No other reagent or sort of surface was tested. Si(CH₃)₄, which doesn't react, lay above SiCl₄ on 5 of the 5 fluorides that have both values, where the mark was 5 of 6. No single step's measured barrier was found. RPBE has no dispersion term, so can put a state that dispersion binds, as it does a large adsorbed molecule, far too high. The methods' agreement is therefore also counted without it. A search with twice the effort and another seed led DFT to a highest saddle or a product over 0.1 eV lower in 8 of 28 repeated cases (by up to 1.19 eV), and to another sort of outcome in 3. On bare oxides alone, it found a lower one in 4 of 7. "], "members": [{"member": "CH₃", "note": "F* + Ga(CH₃)₃ → CH₃* + GaF(CH₃)₂. The gas is bound as an adduct, by its Ga to the surface's F. Its own record lists a doubt.", "r²SCAN+rVV10": -1.49, "HSE06-D3(BJ)": -1.35, "rev-vdW-DF2": -1.21, "RPBE": -0.21, "ωB97M-V": -1.39}, {"member": "Cl", "note": "F* + GaCl₃ → Cl* + GaFCl₂. The gas is bound as an adduct, by its Ga to the surface's F.", "HSE06-D3(BJ)": -1.92, "rev-vdW-DF2": -1.62, "RPBE": -0.3, "ωB97M-V": -2.04}, {"member": "NMe₂", "note": "F* + Ga(NMe₂)₃ → NMe₂* + GaF(NMe₂)₂. NMe₂ is dimethylamide. The gas is bound as an adduct, by its Ga to the surface's F. Its own record lists a doubt.", "r²SCAN+rVV10": -3.5, "HSE06-D3(BJ)": -3.15, "rev-vdW-DF2": -2.86, "RPBE": -0.48, "ωB97M-V": -3.46}]}, {"quantity": "the reaction energy, in eV", "methods_and_checks": ["A model of a step in thermal atomic layer etching. Materials and reagents are varied systematically, so this pair needn't be a known or workable etch. A star marks what is bound to the surface. Each gas is the one written molecule, though some would condense or form dimers, as those of Al and Ga do strongly. Plane-wave PAW DFT on slabs in the DFT code, with no zero-point terms. A learned potential proposed the structures, r²SCAN+rVV10 converged them, and any other method is a single point on those. This sort missed our check against the temperatures at which chlorosilanes begin to exchange Cl for F on fluoride powders, which tests only an order. Over 14 cases, the path's highest point over the free reagent in r²SCAN+rVV10 put 16 of 22 like pairs (73%) in the measured order, where the mark was 75% and chance gives 50%. No other reagent or sort of surface was tested. Si(CH₃)₄, which doesn't react, lay above SiCl₄ on 5 of the 5 fluorides that have both values, where the mark was 5 of 6. No single step's measured barrier was found. RPBE has no dispersion term, so can put a state that dispersion binds, as it does a large adsorbed molecule, far too high. The methods' agreement is therefore also counted without it. A search with twice the effort and another seed led DFT to a highest saddle or a product over 0.1 eV lower in 8 of 28 repeated cases (by up to 1.19 eV), and to another sort of outcome in 3. On bare oxides alone, it found a lower one in 4 of 7. "], "members": [{"member": "CH₃", "note": "F* + Ga(CH₃)₃ → CH₃* + GaF(CH₃)₂. Its own record lists a doubt.", "r²SCAN+rVV10": 0.75, "HSE06-D3(BJ)": 0.72, "rev-vdW-DF2": 0.65, "RPBE": 0.7, "ωB97M-V": 0.73}, {"member": "Cl", "note": "F* + GaCl₃ → Cl* + GaFCl₂.", "r²SCAN+rVV10": 0.7, "HSE06-D3(BJ)": 0.68, "rev-vdW-DF2": 0.69, "RPBE": 0.75, "ωB97M-V": 0.68}, {"member": "NMe₂", "note": "F* + Ga(NMe₂)₃ → NMe₂* + GaF(NMe₂)₂. NMe₂ is dimethylamide. The surface after is in the lowest form that was found with the ligand on that atom, and not the path's own. Its own record lists a doubt.", "r²SCAN+rVV10": 0.37, "rev-vdW-DF2": 0.41, "RPBE": 0.81, "HSE06-D3(BJ)": 0.45, "ωB97M-V": 0.43}], "agreement": {"margin": 0.03, "all methods but RPBE": {"on_each_member's_sign": {"agree": 3, "disagree": 0}, "on_each_pair's_order": {"agree": 2, "disagree": 1}}, "all methods": {"on_each_member's_sign": {"agree": 3, "disagree": 0}, "on_each_pair's_order": {"agree": 0, "disagree": 3}}, "HSE06-D3(BJ) against r²SCAN+rVV10": {"on_each_member's_sign": {"agree": 3, "disagree": 0}, "on_each_pair's_order": {"agree": 3, "disagree": 0}, "mean_difference": 0.01, "mean_absolute_difference_as_percent_of_the_mean_size": 7.1, "mean_absolute_difference_in_changes_between_members_as_percent_of_their_mean_size": 28.9}, "rev-vdW-DF2 against r²SCAN+rVV10": {"on_each_member's_sign": {"agree": 3, "disagree": 0}, "on_each_pair's_order": {"agree": 2, "disagree": 1}, "mean_difference": -0.0233, "mean_absolute_difference_as_percent_of_the_mean_size": 8.2, "mean_absolute_difference_in_changes_between_members_as_percent_of_their_mean_size": 36.8}, "ωB97M-V against r²SCAN+rVV10": {"on_each_member's_sign": {"agree": 3, "disagree": 0}, "on_each_pair's_order": {"agree": 3, "disagree": 0}, "mean_difference": 0.00667, "mean_absolute_difference_as_percent_of_the_mean_size": 5.5, "mean_absolute_difference_in_changes_between_members_as_percent_of_their_mean_size": 21.1}, "RPBE against r²SCAN+rVV10": {"on_each_member's_sign": {"agree": 3, "disagree": 0}, "on_each_pair's_order": {"agree": 0, "disagree": 3}, "mean_difference": 0.147, "mean_absolute_difference_as_percent_of_the_mean_size": 29.7, "mean_absolute_difference_in_changes_between_members_as_percent_of_their_mean_size": 128.9}}}]}